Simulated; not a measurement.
{"formula": "Fe3Rh4Sn", "space_group": "P4/mmm", "property": "relaxed structure and formation energy", "method": {"name": "r²SCAN", "program": "dft", "known_error": "On magnetic metals in our tests, it missed measured formation enthalpies by 0.08 eV per atom and volumes by 2% on average. Its competing phases and elements may have used any of our builds. Put on one zero, their energies agreed within 0.13 meV per atom in nine of ten, but about one magnetic run in fifty ended in another state."}, "notes": ["The values with spin–orbit coupling rest on a further run, with no atom moved and the spins started along c. All the others leave it out.", "The hull is built from a list of measured and predicted phases of these elements, in the same method. Most of those were relaxed by a learned potential and then loosely by DFT, which in a few left the potential's cell as it was.", "In our tests the cohesive energies of 22 transition metals missed by 0.4 eV per atom on average, and a compound carries its elements' errors in proportion.", "The states at the Fermi level are averaged over about 0.1 eV.", "A label such as Fe1 counts that element's sites, in the structure's order.", "Our list of phases has no other structure of this formula, so none was compared.", "r²SCAN puts the magnetic metals Cr, Fe and Co too low in energy beside many of their compounds, so one that has been made can seem unstable, most of all where that element is among its competing phases. In our tests, the formation energies of CoSb, Co₂P, Zr₂Co, HfCo₂, FeGe, FeSi and Cr₃Si lay about 0.1 to 0.2 eV per atom above measured ones, but those of Pt's alloys with Cr or Fe (CrPt₃, FePt, FePt₃ and Fe₃Pt) lay about as far below. r²SCAN puts grey tin, the reference for Sn, about 0.1 eV per atom too far below white tin, the metal (against the real difference in Mehl et al., arXiv:2010.07168). So a metal's formation energy can be about 0.1 eV too high for each Sn atom, as our fit to measured intermetallics also finds, with a wide scatter. That changes its energy above the hull only where elemental Sn is a competing phase.", "r²SCAN can give a metal moments that are too large, or that the real one lacks, and can choose the wrong order."], "structure": {"cell": {"a": 4.113, "c": 6.656}, "sites": [["Fe", "1a", 0, 0, 0], ["Fe", "1b", 0, 0, 0.5], ["Fe", "1c", 0.5, 0.5, 0], ["Rh", "4i", 0, 0.5, 0.2381], ["Sn", "1d", 0.5, 0.5, 0.5]], "relaxed_in": "r²SCAN", "before_relaxation": {"source": "a calculated one from the Alexandria database", "space_group": "Pmma", "cell": {"a": 8.761, "b": 5.973, "c": 4.418}, "sites": [["Fe", "2a", 0, 0, 0], ["Fe", "2e", 0.25, 0, 0.4525], ["Fe", "2f", 0.25, 0.5, 0.4624], ["Rh", "4h", 0, 0.2391, 0.5], ["Rh", "4k", 0.25, 0.2405, 0.9524], ["Sn", "2b", 0, 0.5, 0]]}}, "values": {"formation_energy_eV_per_atom": -0.276, "energy_above_hull_meV_per_atom": 34, "cohesive_energy_eV_per_atom": 5.15, "band_gap_eV": 0.0, "states_at_fermi_level_per_eV_per_atom": 0.35, "unenhanced_sommerfeld_coefficient_mJ_per_K2_per_mol_of_atoms": 0.83, "density_g_per_cm3": 10.29, "volume_Å3_per_atom": 14.07, "magnetic_order": "ferrimagnetic", "kind_of_order_is_decided_in_this_method": true, "net_moment_μB_per_formula_unit": 3.91, "formation_energy_with_spin_orbit_eV_per_atom": -0.272, "band_gap_with_spin_orbit_eV": 0.0, "states_at_fermi_level_with_spin_orbit_per_eV_per_atom": 0.36, "dimensions_of_bonding": 3, "is_polar": false, "nearest_neighbours_Å": {"Fe–Rh": 2.6, "Rh–Sn": 2.7}, "neighbours": {"Fe1": "8 Rh at 2.60 Å and 4 Fe at 2.91 Å", "Fe2": "8 Rh at 2.70 Å and 4 Sn at 2.91 Å", "Fe3": "8 Rh at 2.60 Å and 4 Fe at 2.91 Å", "Rh": "6 Fe (4 at 2.60 and 2 at 2.70 Å), 2 Sn at 2.70 Å and 4 Rh at 2.91 Å", "Sn": "8 Rh at 2.70 Å and 4 Fe at 2.91 Å"}, "lowest_mixture_of_other_formulas": [{"formula": "FeRh", "space_group": "Pm-3m", "share_of_atoms": 0.5, "formation_energy_eV_per_atom": -0.235, "structure_is_from": "the Materials Project"}, {"formula": "Rh2FeSn", "space_group": "I4/mmm", "share_of_atoms": 0.5, "formation_energy_eV_per_atom": -0.383, "structure_is_from": "the Materials Project"}], "energy_above_that_mixture_meV_per_atom": 34}, "notes_on_the_results": {"notes": ["DFT reaches this structure both by itself and after a learned potential has taken the relaxation's first steps. No distortion of lower symmetry was looked for, except any that an order of spins or orbitals brings, so the crystal may be unstable against one.", "The crystal's relaxation began in space group Pmma with 16 atoms in the primitive cell, and ended within 0.03 Å of the higher symmetry of space group P4/mmm.", "The formation energy is relative to ferromagnetic bcc Fe, fcc Rh and grey Sn."]}, "run_times": {"relaxation_and_ground_state": ["The learned potential PET-OMat, first guess at the structure, which DFT may not use (16 atoms): 7 s on 4 vCPUs (AMD EPYC).", "r²SCAN single point, 5 runs (16 atoms): from 20 s to 54 s (both of those: 54 k-points, spin-polarised) on 4 vCPUs (Intel Xeon), summing to 2.7 min.", "r²SCAN single point, 98 runs (spin-polarised): from 10 s (16 atoms, 210 k-points, light settings) to 2.5 min (32 atoms, 112 k-points, light settings) on 16 vCPUs, summing to 72 min.", "r²SCAN relaxation, 16 runs (spin-polarised): from 15 s (16 atoms, 72 k-points, 4 steps) to 4.3 min (32 atoms, 108 k-points, 9 steps) on 16 vCPUs, summing to 18 min.", "r²SCAN single point with band energies (8 atoms, 720 k-points, bands at 342 k-points, spin-polarised): 34 s on 16 vCPUs (Intel Xeon).", "r²SCAN single point with density of states (8 atoms, 245 k-points, 1,960-point k-mesh for the density of states, spin-polarised): 16 s on 16 vCPUs (Intel Xeon).", "r²SCAN+SOC single point with density of states (8 atoms, 245 k-points, 1,960-point k-mesh for the density of states): 84 s on 16 vCPUs (Intel Xeon).", "Together these used 25 vCPU-hours."]}}